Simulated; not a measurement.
{"formula": "Pa6P2Te3S", "space_group": "C2/m", "property": "relaxed structure and formation energy", "method": {"name": "r²SCAN+rVV10", "program": "dft", "known_error": "On compounds of Pa to Cm in our tests, with or without rVV10, it missed over 50 measured formation enthalpies by 0.07 to 0.08 eV per atom and 147 volumes by 2.2% on average. Its competing phases and elements may have used any of our builds. Put on one zero, their energies agreed within 0.13 meV per atom in nine of ten, but about one magnetic run in fifty ended in another state."}, "notes": ["A learned potential took the relaxation's first steps, and DFT finished it. No distortion of lower symmetry was looked for, except any that an order of spins or orbitals brings, so the crystal may be unstable against one.", "The values with spin–orbit coupling rest on a further run, with no atom moved. All the others leave it out. With Pa to Cm we haven't tested the coupling's effect on the formation energy against measurement, and it can differ much between functionals and between programs.", "The hull is built from a list of measured and predicted phases of these elements, in the same method. Most of those were relaxed by a learned potential and then loosely by DFT, which in a few left the potential's cell as it was.", "In our tests the cohesive energies of Th to Cm missed by up to 1 eV per atom.", "The states at the Fermi level are averaged over about 0.1 eV.", "A label such as Pa1 counts that element's sites, in the structure's order.", "Our list of phases has no other structure of this formula, so none was compared.", "Few compounds of Pa have been made, so a missing competing phase is likelier than usual.", "Protactinium has no stable isotope, so this crystal is radioactive.", "DFT can miss strong correlation in the 5f bands of protactinium, so the real states at the Fermi level may be quite different."], "structure": {"cell": {"a": 7.01, "b": 12.153, "c": 7.373, "beta": 108.51}, "sites": [["Pa", "4i", 0.236, 0, 0.2028], ["Pa", "8j", 0.233, 0.3339, 0.2015], ["P", "4g", 0, 0.1662, 0], ["Te", "2c", 0, 0, 0.5], ["Te", "4h", 0, 0.332, 0.5], ["S", "2b", 0, 0.5, 0]], "relaxed_in": "r²SCAN+rVV10", "before_relaxation": {"source": "a calculated one from the Alexandria database", "space_group": "C2/m", "cell": {"a": 7.006, "b": 12.141, "c": 7.459, "beta": 108.27}, "sites": [["Pa", "4i", 0.2372, 0, 0.205], ["Pa", "8j", 0.2334, 0.3341, 0.2035], ["P", "4g", 0, 0.1662, 0], ["Te", "2c", 0, 0, 0.5], ["Te", "4h", 0, 0.3317, 0.5], ["S", "2b", 0, 0.5, 0]]}}, "values": {"formation_energy_eV_per_atom": -1.172, "energy_above_hull_meV_per_atom": 28, "cohesive_energy_eV_per_atom": 6.08, "band_gap_eV": 0.0, "states_at_fermi_level_per_eV_per_atom": 1.61, "unenhanced_sommerfeld_coefficient_mJ_per_K2_per_mol_of_atoms": 3.8, "density_g_per_cm3": 10.39, "volume_Å3_per_atom": 24.82, "magnetic_order": "none", "list_of_orders": [{"order": "parallel spins (0.2 μB on Pa)", "energy_meV_per_magnetic_atom": -1.1}, {"order": "spins opposed in all of the Pa1–Pa1 pairs at 6.80 Å", "energy_meV_per_magnetic_atom": -0.5}, {"order": "no moments", "energy_meV_per_magnetic_atom": 0}], "formation_energy_with_spin_orbit_eV_per_atom": -1.203, "band_gap_with_spin_orbit_eV": 0.0, "states_at_fermi_level_with_spin_orbit_per_eV_per_atom": 1.71, "dimensions_of_bonding": 3, "is_polar": false, "nearest_neighbours_Å": {"Pa–S": 2.72, "Pa–P": 2.73, "Pa–Te": 3.13}, "neighbours": {"Pa1": "1 S at 2.72 Å, 2 P at 2.74 Å, 3 Te (2 at 3.13 and 1 at 3.14 Å) and 3 Pa (2 at 3.66 and 1 at 3.69 Å) [PaSP₂Te₃ octahedron, angles 81 to 96°]", "Pa2": "1 S at 2.72 Å, 2 P at 2.73 and 2.74 Å, 3 Te at 3.13 Å and 3 Pa (1 at 3.65, 1 at 3.66 and 1 at 3.67 Å) [PaSP₂Te₃ octahedron, angles 80 to 96°]", "P": "6 Pa (2 at 2.73 and 4 at 2.74 Å)", "Te1": "6 Pa (4 at 3.13 and 2 at 3.14 Å)", "Te2": "6 Pa at 3.13 Å", "S": "6 Pa at 2.72 Å"}, "lowest_mixture_of_other_formulas": [{"formula": "Pa2Te3", "space_group": "Pnma", "share_of_atoms": 0.395, "formation_energy_eV_per_atom": -0.994, "structure_is_by_analogy": true}, {"formula": "Pa2PS", "space_group": "R-3m", "share_of_atoms": 0.25, "formation_energy_eV_per_atom": -1.618, "structure_is_by_analogy": true}, {"formula": "Pa6P5S", "space_group": "C2/m", "share_of_atoms": 0.25, "formation_energy_eV_per_atom": -1.509, "structure_is_from": "Alexandria"}, {"formula": "Pa7Te", "space_group": "Fm-3m", "share_of_atoms": 0.105, "formation_energy_eV_per_atom": -0.245, "structure_is_from": "Alexandria"}], "energy_above_that_mixture_meV_per_atom": 28}, "notes_on_the_results": {"notes": ["Through its 2 P, 3 Te and 1 S, each Pa shares edges with 12 Pa, and corners with 6 Pa (Pa–S/P/Te–Pa 179 to 180°).", "The formation energy is relative to tetragonal Pa, black P (measured enthalpies usually start from red P or else from white P, which lies higher), trigonal Te and orthorhombic S₈.", "This is the lowest state found from 28 collinear starts. The list's distances and energies, per Pa, are from rougher runs with fewer k-points, on the structure relaxed from parallel spins. With the two compared states relaxed and with the full k-points, the lowest of them loses its moments."]}, "run_times": {"relaxation_and_ground_state": ["The learned potential PET-MAD, first guess at the structure, which DFT may not use (12 atoms): 10 s on 4 vCPUs (AMD EPYC).", "r²SCAN+rVV10 single point (12 atoms, 32 k-points, spin-polarised): 32 s on 4 vCPUs (Intel Xeon).", "r²SCAN+rVV10 single point, 38 runs: from 9 s (12 atoms, 180 k-points, light settings) to 2.8 min (24 atoms, 144 k-points, spin-polarised) on 16 vCPUs (Intel Xeon), summing to 38 min.", "r²SCAN+rVV10 relaxation, 2 runs (12 atoms, 160 k-points, spin-polarised, 7 steps): 97 s to 1.7 min each on 16 vCPUs (Intel Xeon).", "r²SCAN+rVV10 single point with band energies (12 atoms, 180 k-points, bands at 227 k-points): 29 s on 16 vCPUs (Intel Xeon).", "r²SCAN+rVV10 single point with density of states (12 atoms, 4×4×4 k-mesh, 8×8×8 k-mesh for the density of states): 15 s on 16 vCPUs (Intel Xeon).", "r²SCAN+rVV10+SOC single point with density of states (12 atoms, 4×4×4 k-mesh, 8×8×8 k-mesh for the density of states): 1.7 min on 16 vCPUs (Intel Xeon).", "Together these used 12 vCPU-hours."]}}